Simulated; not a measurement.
{"formula": "Ba2MgAs2", "space_group": "Cmc2_1", "property": "self-trapping of a carrier as a small polaron", "of": {"carrier": "electron"}, "method": {"name": "r²SCAN+rVV10 supercell at one k-point, searched from several distortions in PBEsol, with the carrier's self-interaction avoided by taking its energy from an orbital of the distorted, neutral cell and its forces from a run with a twentieth of it", "program": "VASP 6.6.1, with our DFT code for the permittivities", "known_error": "In 34 cases in oxides and halides, of which only three were free holes, it agreed with measurement on whether a carrier traps itself."}, "notes": ["A starting distortion around a single atom was calculated for Ba, and for no other element.", "Only a few of the crystal's bonds and sites were distorted, so a trap elsewhere isn't ruled out.", "The remaining notes are on the crystal's structure and ground state.", "The gap in r²SCAN+rVV10 is typically 20 to 30% too narrow, by our tests."], "caution": "Some of these results are doubtful; see the notes after them.", "values": {"trapping_energy_eV": 0.0}, "structure": {"cell": {"a": 4.58, "b": 17.3, "c": 8.138}, "sites": [["Ba", "4a", 0, 0.0422, 0], ["Ba", "4a", 0, 0.2037, 0.3275], ["Mg", "4a", 0, 0.4072, 0.1411], ["As", "4a", 0, 0.168, 0.7135], ["As", "4a", 0, 0.4437, 0.8031]], "relaxed_in": "r²SCAN+rVV10", "starting_structure": "a calculated one from the Open Quantum Materials Database"}, "ground_state": {"method": "r²SCAN+rVV10", "program": "our DFT code", "energy_above_hull_meV_per_atom": 0, "magnetic_order": "none"}, "notes_on_the_results": {"notes": ["The supercell has 50 atoms, and its images lie 12.1 Å apart. In that cell, at one mean-value k-point, away from Γ, VASP relaxed three starting distortions with PBEsol, in which none bound the electron, and then the likeliest of them with r²SCAN+rVV10. In r²SCAN+rVV10, at that k-point, the undistorted cell's lowest empty orbital is 73% on Ba, 21% on As and 6% on Mg, counting only what lies within spheres about the atoms, which would miss much of it if it is s-like.", "No self-trapped electron was found. From the likeliest starting structure it spread too far to count as localised in both functionals, even when the forces that it exerts on the atoms were artificially increased. So the trapping energy is given as 0. A large polaron, wider than the cell, isn't ruled out.", "Another form of this crystal is 2 meV per atom lower, so this one may be unstable to a distortion that this supercell can't hold."]}, "run_times": {"this_property": ["Our DFT code, r²SCAN single point, 2 runs (10 atoms): 12 s (36 k-points) and 25 s (144 k-points) on 4 vCPUs (AMD EPYC).", "Our DFT code, r²SCAN single point with band energies, 2 runs (10 atoms, 36 k-points): 18 s (bands at 17 k-points) and 36 s (bands at 62 k-points) on 4 vCPUs (AMD EPYC).", "Our DFT code, r²SCAN DFPT Γ-point phonons, permittivity and Born charges with their ground state (10 atoms, 80 k-points, further k-points of its own for the field's response): 79 s on 16 vCPUs (AMD EPYC)."]}}